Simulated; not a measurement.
{"formula": "Co2Mn0.5Ta0.5Al", "space_group": "Fm-3m", "property": "random alloy", "of": {"alloy": "Co2Mn1-xTaxAl", "x": 0.5}, "method": {"name": "r²SCAN on a special quasirandom cell of 64 atoms, at 0 K and without the entropy of mixing", "program": "The DFT code, and icet 4.0 for the arrangement", "known_error": "We have no test on such alloys, and in our tests on eight alloys of two metals, the mixing energy missed the measured or fitted one by 17 meV per atom on average, and by 48 in Cu–Au."}, "notes": ["In our tests on metals, r²SCAN made strong magnets' moments 14% too large on average, and gave moments to many that have no magnetic order, which can also shift a mixing energy.", "The distances are means over each shared site's 8 nearest atoms."], "structure": {"cell": {"a": 5.805}, "sites": [["Co", "8c", 0.25, 0.25, 0.25], [{"Mn": 0.5, "Ta": 0.5}, "4a", 0, 0, 0], ["Al", "4b", 0.5, 0.5, 0.5]], "relaxed_in": "r²SCAN", "starting_structure": "one between the relaxed Co2MnAl and Co2TaAl, both begun in the structure of Co2MnAl, which is a calculated one from the Materials Project"}, "values": {"mixing_energy_meV_per_atom": -13.4, "interaction_parameter_eV_per_shared_site": -0.214, "formation_energy_eV_per_atom": -0.441, "net_spin_moment_μB_per_atom": 0.75, "mean_sizes_of_spin_moments_in_atomic_spheres_μB": {"Co": 0.93, "Mn": 3.23, "Ta": 0.18, "Al": 0.06}, "density_g_per_cm3": 8.92, "volume_Å3_per_atom": 12.23, "volume_above_vegards_law_percent": 0.7, "mean_nearest_neighbour_distances_Å": {"Co–Mn": 2.51, "Co–Ta": 2.52}}, "ground_state": {"method": "r²SCAN", "program": "dft", "energy_above_hull_meV_per_atom": null}, "notes_on_the_results": {"notes": ["Among measured and predicted phases the hull is of TaMnCo4Al2 (R-3m), and lies 14 meV per atom below the end members in this structure, from which the mixing energy is taken.", "The mixing energy takes the end members on the cell's own k-points, and would be −13.1 meV per atom with them on their usual meshes. In our tests on small cells of metals, the k-points left errors of up to 4 meV per atom in the mixing energy.", "The cell's spins were started in the ferromagnetic order that was found for Co2MnAl, but any on Ta as they lie in Co2TaAl. No other start was tried, so a lower state may exist, and a real alloy's spins may be disordered. The mixing energy is taken from each end member's own lowest state, which for Co2TaAl is ferromagnetic.", "The structure is the supercell's average, in Co2MnAl's symmetry, and the atoms lie up to 0.08 Å from its sites. A learned potential took the relaxation's first steps, and DFT finished it.", "The formation energy is relative to ferromagnetic fcc Co (lower in r²SCAN than its usual form), antiferromagnetic δ-Mn (lower in r²SCAN than its usual form), bcc Ta and fcc Al.", "Another structure of this formula, one from our own calculations in space group R-3m, lies 1 meV per atom below the crystal, which counts as a tie, and has nearly the same volume."]}, "run_times": {"this_property": ["r²SCAN single point, 8 runs: from 4 s (4 atoms, 6×6×6 k-mesh, spin-polarised) to 14 s (8 atoms, 864 k-points, spin-polarised) on 4 vCPUs (AMD EPYC), summing to 64 s.", "r²SCAN single point, 2 runs (16 atoms, spin-polarised): 10 s (256 k-points, light settings) and 14 s (490 k-points) on 16 vCPUs (AMD EPYC).", "r²SCAN relaxation (4 atoms, 1,024 k-points, spin-polarised, 5 steps): 9 s on 4 vCPUs (AMD EPYC).", "r²SCAN relaxation, 5 runs (spin-polarised): from 7 s (8 atoms, 500 k-points, 6 steps) to 14 s (16 atoms, 210 k-points, 6 steps) on 16 vCPUs (AMD EPYC), summing to 50 s.", "r²SCAN single point, 3 runs (spin-polarised, light settings): from 12 s (4 atoms, 1,024 k-points) to 1.7 min (8 atoms, 512 k-points) on 4 vCPUs (AMD EPYC), summing to 2.3 min.", "r²SCAN single point with band energies, 2 runs (4 atoms, 17×17×17 k-mesh, spin-polarised): 11 s (bands at 5 k-points) and 14 s (bands at 145 k-points) on 4 vCPUs (AMD EPYC).", "The learned potential PET-OMat, first guess at the structure, which DFT may not use (4 atoms): 9 s on 4 vCPUs (Intel Xeon).", "r²SCAN single point, 11 runs: from 3 s (4 atoms, 1,024 k-points, light settings) to 22 s (8 atoms, 864 k-points, spin-polarised) on 4 vCPUs (AMD EPYC), summing to 1.8 min.", "r²SCAN single point, 3 runs (spin-polarised): from 9 s (16 atoms, 256 k-points, light settings) to 5.5 min (64 atoms, 5×5×5 k-mesh) on 16 vCPUs (AMD EPYC), summing to 5.9 min.", "r²SCAN relaxation (4 atoms, 9×9×9 k-mesh, spin-polarised, 5 steps): 7 s on 4 vCPUs (AMD EPYC).", "r²SCAN relaxation, 5 runs (spin-polarised): from 9 s (4 atoms, 16×16×16 k-mesh, 4 steps) to 7.0 min (64 atoms, 4×4×4 k-mesh, 4 steps) on 16 vCPUs (AMD EPYC), summing to 7.9 min.", "r²SCAN single point with band energies, 2 runs (4 atoms, 16×16×16 k-mesh, spin-polarised): 9 s (bands at 5 k-points) and 19 s (bands at 145 k-points) on 4 vCPUs (AMD EPYC).", "The learned potential PET-OMat, relaxations of the shaken end members, with the choice of their supercell (64 atoms): 17 s on 4 vCPUs (Intel Xeon).", "icet and the learned potential PET-OMat, search for a special quasirandom structure, and its relaxation to start DFT from (64 atoms): 16 s on 4 vCPUs (Intel Xeon).", "Together these used 4.5 vCPU-hours.", "Its runs, timed or not, include those on its pure end members."]}}